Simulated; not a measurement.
{"material": "amorphous SiO₂/largely crystalline HfO₂ with an oxide layer of 50% Be and 50% La, at 3.6×10¹⁴ cations/cm²", "family": "thinner and thicker dipole layers between amorphous silica and largely crystalline hafnia", "design": {"dopant": "La", "codopant": "Be", "share": 50, "cations": 4}, "added_cations_1e14_per_cm2": {"Be": 1.81, "La": 1.81}, "method": "Learned potentials made this structure. NEP89 quenched the two films, and PET-MAD relaxed them, and then, with every mass set to 25 u, melted the middle of the stack at 5000 K, held it at 3200 K for 4.5 ps, cooled it to 1400 K in 9 ps and then to 100 K, and relaxed it. r²SCAN at 500 eV (PAW, Γ point, dipole correction) then relaxed it for up to 12 steps, towards 0.12 eV/Å. Atoms tagged 0 stayed where the potentials put them, and those tagged 2 moved as one body. The undoped stacks' and crystalline oxides' values were calculated beforehand in the DFT code, with the same PAW files. A threshold shift is the vacuum step of a blank, which is the same stack with a layer of HfO₂, less this stack's. The blank's layer has as many cations as this one. What HSE06 adds to the blank is taken from a blank with eight. No cell was tested for whether bonds still join the silica to the hafnia.", "check_against_measurements": "At this dose the method failed its check. With La, Al and Y, mean shifts from the blank were 0.165 V off, where predicting no shift gives 0.166, though the three came out in the measured order. From the stack with no layer, which wasn't the check's zero, they were 0.05 V off. The measured values were interpolated or scaled from other doses, and the other elements and quantities are unchecked at this one. No measured shift was compared for Be. Measured with La alone, in other stacks: −55 mV for each 10¹⁴/cm² (Suarez-Segovia et al., IEEE Electron Device Letters), and −0.35 V from a cap of unknown dose (Sato et al., VLSI Symposium 2008).", "limits": "There is no silicon channel, gate metal or fixed charge, and the layer was put at the interface by hand. The potentials have no explicit long-range electrostatics. PET-MAD's energies favour large dipoles more than r²SCAN's do, so it probably exaggerates differences between layers. The slab's free faces can set its gap. The melt's height is fixed by an assumed volume for each oxide, which the added thickness mostly repeats.", "note": "This is one small glass. Its step scatters from glass to glass by 0.6 to 1.2 V, depending on the layer, so only the mean of many is a prediction. A state's shares are as the DFT code divides it among the atoms, and another division would give other shares.", "zero_of_the_shifts": "The blank only adds HfO₂ to HfO₂, which should shift nothing, yet its vacuum step lies 0.21 ± 0.05 V from that of the stack with no layer, for an unknown cause. So the zero of these shifts is unsure by about that much, and those from the blank were mostly more negative than the measured ones.", "threshold_shift_of_all_cells_V": {"mean": -0.301, "standard_error": 0.077, "cells": 127, "mean_from_the_stack_with_no_layer": -0.089}, "r2SCAN": {"vacuum_step_hafnia_less_silica_eV": -0.705, "slab_gap_eV": 4.342, "highest_filled_state_shares": {"O": 0.93, "Si": 0.03, "Hf": 0.01, "Be": 0.03, "La": 0.0}, "lowest_empty_state_shares": {"O": 0.39, "Si": 0.0, "Hf": 0.48, "Be": 0.01, "La": 0.12}, "threshold_shift_V": -0.468, "largest_force_left_eV_per_angstrom": 0.433, "dopants": {"Be": {"effective_coordination_number": 2.9, "oxygen_bond_angstrom": 1.535, "share_of_its_oxygens_on_Si": 0.17, "share_of_its_oxygens_on_Hf": 0.83}, "La": {"effective_coordination_number": 4.6, "oxygen_bond_angstrom": 2.367, "share_of_its_oxygens_on_Si": 0.17, "share_of_its_oxygens_on_Hf": 0.83}}, "Si_O_Si_bridges": 47, "oxygens_on_one_Si": 3, "O_O_bonds": 0}, "structure_from_the_learned_potentials": {"cell_angstrom": [10.5, 10.5, 28.0], "elements": "O Si O Si O O O Si O O Si Si O O Si Si O Si O Si O O O O O O Si O O Si Si O Si O O O O O O O O O Si O Si Si Si Si O O O O O O O O Si Si O O O O Si Si O O Si O O O O Si O O Hf O Hf O O O O O O O Hf Hf O Hf O O O O O O O O O O O Hf O Hf O O O Hf Hf O Hf O Hf O O O O Hf O O O O O Hf Hf Hf O Hf O Hf O O O O O Hf Hf O Hf Hf Hf O Hf O Hf O Be O La La O Be O O O", "tags": "100110101110011100010110001110011100100000011001011110001000101100111110121121111111111222122111222222212111222122212121222111112221211222211122111111111", "positions_angstrom": [[6.249, 1.147, 12.513], [8.084, 5.656, 6.805], [2.458, 1.23, 8.002], [1.545, 2.199, 11.314], [4.102, 6.084, 10.119], [4.621, 7.228, 5.71], [2.24, 3.044, 10.108], [8.967, 0.831, 7.39], [4.119, 7.362, 12.417], [5.854, 8.043, 10.596], [3.86, 3.616, 12.723], [7.81, 8.662, 7.007], [7.625, 8.585, 8.64], [8.4, 6.344, 11.027], [3.244, 6.366, 11.464], [6.602, 9.172, 9.739], [8.011, 5.58, 8.434], [2.859, 3.557, 5.972], [8.404, 7.239, 6.478], [8.26, 6.23, 12.876], [5.014, 1.647, 7.448], [9.225, 4.753, 12.736], [9.597, 2.245, 16.701], [6.356, 9.006, 6.375], [0.539, 3.223, 8.17], [4.599, 8.04, 8.174], [6.37, 2.412, 11.486], [0.119, 2.792, 11.918], [6.593, 6.464, 12.684], [5.016, 5.669, 6.124], [3.93, 6.607, 8.6], [7.393, 10.038, 10.868], [1.24, 7.371, 9.449], [3.08, 4.972, 12.287], [9.648, 1.973, 6.441], [4.716, 5.544, 7.702], [1.196, 0.779, 10.645], [10.43, 6.488, 9.158], [6.643, 5.344, 6.04], [5.637, 10.237, 8.963], [2.336, 6.854, 8.358], [2.965, 3.714, 7.584], [6.07, 1.26, 8.595], [7.934, 2.83, 11.64], [5.702, 7.685, 12.175], [10.417, 3.417, 6.651], [4.815, 8.59, 6.644], [9.692, 9.12, 12.813], [9.85, 0.458, 8.684], [9.984, 9.506, 11.238], [0.442, 9.172, 13.824], [2.711, 2.37, 12.482], [1.842, 7.03, 10.96], [3.967, 4.629, 5.377], [7.546, 1.38, 7.948], [0.984, 8.976, 9.249], [7.076, 10.25, 12.452], [3.644, 0.997, 6.859], [3.87, 9.921, 6.429], [9.304, 4.615, 6.42], [5.252, 3.497, 11.909], [1.226, 3.705, 5.669], [9.042, 5.784, 9.683], [9.292, 3.707, 11.497], [8.76, 9.914, 6.602], [3.258, 1.998, 5.613], [0.174, 10.202, 9.93], [6.099, 9.058, 13.013], [6.026, 2.141, 9.937], [9.519, 4.248, 10.034], [10.207, 10.055, 16.713], [2.073, 2.758, 8.536], [1.471, 3.642, 15.245], [3.213, 9.128, 20.801], [8.392, 3.731, 17.487], [6.914, 10.178, 16.804], [1.461, 8.014, 21.086], [10.213, 4.68, 17.092], [8.588, 0.005, 18.644], [4.152, 3.344, 14.272], [2.467, 8.773, 16.777], [9.934, 7.48, 16.976], [4.746, 0.118, 18.116], [1.416, 2.587, 18.859], [3.089, 1.205, 18.438], [3.27, 6.45, 18.551], [8.303, 7.844, 18.97], [10.211, 0.1, 22.189], [8.46, 4.198, 22.615], [4.959, 4.198, 22.623], [0.989, 1.214, 14.293], [8.463, 1.392, 22.564], [1.463, 9.452, 22.613], [5.054, 5.241, 18.845], [3.367, 0.07, 15.012], [8.436, 2.496, 19.002], [10.21, 9.128, 20.8], [8.46, 9.45, 22.615], [4.96, 6.641, 22.566], [3.212, 5.348, 22.191], [10.208, 1.351, 20.605], [3.213, 0.097, 22.192], [1.458, 6.642, 22.558], [4.925, 2.533, 18.973], [1.457, 1.394, 22.562], [10.342, 1.03, 18.247], [2.769, 1.999, 14.961], [1.54, 10.373, 18.844], [6.711, 0.098, 22.191], [3.213, 3.878, 20.8], [8.459, 2.762, 21.089], [7.011, 7.505, 16.623], [6.707, 3.879, 20.802], [3.213, 1.351, 20.609], [4.961, 9.449, 22.619], [5.061, 3.852, 17.403], [6.706, 6.602, 20.61], [1.687, 1.176, 16.753], [6.708, 9.13, 20.799], [1.547, 7.742, 18.962], [10.21, 6.6, 20.605], [8.46, 8.013, 21.089], [6.709, 5.347, 22.193], [1.32, 9.964, 15.432], [6.755, 5.062, 16.804], [1.645, 3.921, 17.249], [8.08, 5.837, 14.531], [6.697, 6.5, 18.479], [1.464, 4.2, 22.615], [3.212, 6.601, 20.608], [4.964, 1.392, 22.568], [3.361, 5.16, 16.969], [8.462, 6.639, 22.559], [6.715, 1.008, 18.379], [10.216, 6.305, 18.469], [10.212, 3.876, 20.8], [4.961, 8.011, 21.09], [1.462, 2.762, 21.088], [10.212, 5.348, 22.188], [1.537, 5.309, 18.718], [8.552, 8.947, 17.26], [9.032, 7.674, 13.01], [4.96, 2.761, 21.092], [6.709, 1.353, 20.608], [7.333, 6.198, 15.746], [8.396, 5.303, 18.782], [10.02, 2.896, 14.507], [4.875, 9.183, 16.316], [3.509, 2.635, 16.872], [1.754, 9.009, 18.136], [8.504, 10.248, 13.237], [6.678, 2.542, 17.049], [4.914, 7.761, 18.684]]}, "structure_after_r2SCAN": {"cell_angstrom": [10.5, 10.5, 28.0], "elements": "O Si O Si O O O Si O O Si Si O O Si Si O Si O Si O O O O O O Si O O Si Si O Si O O O O O O O O O Si O Si Si Si Si O O O O O O O O Si Si O O O O Si Si O O Si O O O O Si O O Hf O Hf O O O O O O O Hf Hf O Hf O O O O O O O O O O O Hf O Hf O O O Hf Hf O Hf O Hf O O O O Hf O O O O O Hf Hf Hf O Hf O Hf O O O O O Hf Hf O Hf Hf Hf O Hf O Hf O Be O La La O Be O O O", "tags": "100110101110011100010110001110011100100000011001011110001000101100111110121121111111111222122111222222212111222122212121222111112221211222211122111111111", "positions_angstrom": [[6.225, 1.165, 12.548], [8.084, 5.656, 6.805], [2.458, 1.23, 8.002], [1.485, 2.217, 11.308], [4.086, 6.112, 10.124], [4.621, 7.228, 5.71], [2.222, 3.038, 10.106], [8.967, 0.831, 7.39], [4.029, 7.462, 12.38], [5.798, 8.079, 10.561], [3.814, 3.698, 12.725], [7.81, 8.662, 7.007], [7.625, 8.585, 8.64], [8.33, 6.383, 10.958], [3.198, 6.419, 11.446], [6.593, 9.176, 9.725], [8.011, 5.58, 8.434], [2.859, 3.557, 5.972], [8.404, 7.239, 6.478], [8.119, 6.238, 12.778], [5.014, 1.647, 7.448], [9.077, 4.798, 12.69], [9.264, 2.706, 16.437], [6.356, 9.006, 6.375], [0.539, 3.223, 8.17], [4.599, 8.04, 8.174], [6.327, 2.417, 11.494], [0.059, 2.819, 11.849], [6.437, 6.418, 12.54], [5.016, 5.669, 6.124], [3.93, 6.607, 8.6], [7.35, 10.058, 10.863], [1.232, 7.377, 9.433], [3.045, 5.034, 12.26], [9.648, 1.973, 6.441], [4.716, 5.544, 7.702], [1.186, 0.776, 10.649], [10.43, 6.488, 9.158], [6.643, 5.344, 6.04], [5.637, 10.237, 8.963], [2.336, 6.854, 8.358], [2.965, 3.714, 7.584], [6.07, 1.26, 8.595], [7.899, 2.822, 11.647], [5.618, 7.711, 12.123], [10.417, 3.417, 6.651], [4.815, 8.59, 6.644], [9.588, 9.087, 12.681], [9.85, 0.458, 8.684], [9.886, 9.527, 11.142], [0.367, 8.978, 13.615], [2.664, 2.442, 12.465], [1.795, 7.054, 10.946], [3.967, 4.629, 5.377], [7.546, 1.38, 7.948], [0.984, 8.976, 9.249], [7.015, 10.253, 12.432], [3.644, 0.997, 6.859], [3.87, 9.921, 6.429], [9.304, 4.615, 6.42], [5.215, 3.494, 11.947], [1.226, 3.705, 5.669], [9.033, 5.798, 9.667], [9.246, 3.746, 11.493], [8.76, 9.914, 6.602], [3.258, 1.998, 5.613], [0.177, 10.213, 9.905], [6.041, 9.065, 12.99], [5.991, 2.137, 9.945], [9.472, 4.263, 10.022], [9.72, 10.597, 16.067], [2.073, 2.758, 8.536], [0.889, 3.541, 14.824], [2.7, 9.567, 20.306], [7.919, 4.231, 16.948], [6.54, 10.677, 16.28], [0.948, 8.453, 20.591], [9.741, 5.193, 16.627], [8.145, 0.437, 18.182], [3.976, 3.511, 14.303], [2.197, 8.856, 16.599], [9.613, 8.036, 16.531], [4.341, 0.559, 17.659], [0.905, 2.968, 18.334], [2.675, 1.602, 18.017], [2.733, 6.908, 17.967], [7.825, 8.275, 18.47], [9.699, 0.54, 21.694], [7.947, 4.637, 22.12], [4.446, 4.637, 22.128], [0.776, 1.064, 13.821], [7.95, 1.832, 22.069], [0.95, 9.891, 22.118], [4.478, 5.676, 18.254], [3.044, 0.153, 14.664], [7.834, 2.991, 18.499], [9.698, 9.567, 20.305], [7.947, 9.889, 22.12], [4.448, 7.08, 22.07], [2.7, 5.787, 21.696], [9.695, 1.79, 20.109], [2.7, 0.536, 21.697], [0.945, 7.081, 22.063], [4.488, 2.977, 18.456], [0.944, 1.833, 22.066], [9.908, 1.4, 17.89], [2.368, 2.141, 14.679], [1.065, 10.736, 18.464], [6.198, 0.538, 21.696], [2.701, 4.317, 20.305], [7.947, 3.202, 20.594], [6.636, 7.933, 16.132], [6.194, 4.318, 20.307], [2.7, 1.79, 20.114], [4.449, 9.888, 22.123], [4.521, 4.266, 16.812], [6.193, 7.041, 20.114], [1.447, 1.21, 16.33], [6.196, 9.569, 20.304], [0.962, 8.129, 18.559], [9.698, 7.04, 20.11], [7.947, 8.453, 20.594], [6.197, 5.786, 21.698], [1.082, 9.968, 15.17], [6.197, 5.521, 16.343], [1.088, 4.337, 16.712], [7.887, 5.963, 14.426], [6.181, 6.914, 18.022], [0.951, 4.639, 22.12], [2.7, 7.04, 20.112], [4.452, 1.831, 22.072], [2.783, 5.589, 16.376], [7.95, 7.078, 22.064], [6.267, 1.523, 17.884], [9.753, 6.761, 17.992], [9.699, 4.315, 20.305], [4.448, 8.45, 20.595], [0.95, 3.202, 20.593], [9.699, 5.787, 21.693], [1.075, 5.727, 18.234], [8.132, 9.404, 16.781], [8.741, 7.767, 12.873], [4.447, 3.2, 20.597], [6.197, 1.792, 20.112], [6.935, 6.562, 15.383], [7.899, 5.742, 18.267], [9.457, 2.168, 14.261], [4.592, 9.502, 15.93], [2.897, 3.05, 16.54], [1.387, 9.377, 17.858], [8.472, 10.296, 13.193], [6.212, 2.995, 16.489], [4.483, 8.192, 18.229]]}, "run_times": ["melt and quench of 2 cells with the learned potential PET-MAD, 64 runs (153 atoms): 1,815 to 4,744 s each on 4 vCPUs (AMD EPYC, Intel Xeon).", "r²SCAN relaxation, 127 runs (153 atoms): 96 to 649 s each on 16 vCPUs (AMD EPYC, Intel Xeon).", "HSE06 single point, 4 runs (153 atoms): 370 to 755 s each on 16 vCPUs (AMD EPYC, Intel Xeon)."]}